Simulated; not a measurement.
{"formula": "Na2PdS8O26", "space_group": "P2_1/c", "property": "orbital make-up of the electronic states", "method": {"name": "r²SCAN, with Löwdin's projections of the states", "program": "our DFT code", "known_error": "In our tests on 61 crystals, our DFT code and VASP agreed within 0.05 eV on a centre and 1 point on a share nine times in ten, but another choice of orbitals often changes a share by 10 to 60% of itself, and typically moves a centre by 0.1 eV, or by 0.3 for an early metal's d and 0.7 for a metal's p."}, "notes": ["Our DFT code projects the states on free atoms' orbitals, made orthogonal by Löwdin's method, and our own script averages over energy, so counts and shares are approximate.", "A shell's centre is the mean energy of the middle 80% of its filled states, over all its element's atoms, and its marks are the means around their 10% and 90% points. Its count includes its share of the bonds, so a formally empty shell has one too.", "Energies are from the valence-band top, and states are counted down to −12 eV. A shell may have gaps between its marks, so its centre is a mean and needn't be a level. Weight in a distant band can pull a mark far out, and the centre too.", "The shares of the highest filled and the lowest empty state are means over any states that are degenerate with them. Those within 0.3 eV can differ, since a flatter band nearby can outweigh that state.", "The rest of the states lies in shells that aren't named, such as most elements' outer s, or in no orbital, as between the atoms. Most metals' empty p shells aren't projected on, so their neighbours' counts and shares take in part of that weight.", "The remaining notes are on the crystal's structure and ground state.", "In our tests on compounds of Rh, Ir, Pd, Pt or Au with oxygen or a halogen, the gap in r²SCAN was typically 30 to 50% narrower than HSE06's, which may itself be too wide."], "caution": "Some of these results are doubtful; see the notes after them.", "structure": {"cell": {"a": 7.07, "b": 16.082, "c": 9.326, "beta": 101.02}, "sites": [["Na", "4e", 0.2508, 0.123, 0.6182], ["Pd", "2a", 0, 0, 0], ["S", "4e", 0.155, 0.7055, 0.1963], ["S", "4e", 0.2178, 0.6168, 0.7393], ["S", "4e", 0.2859, 0.1503, 0.0483], ["S", "4e", 0.4575, 0.5889, 0.191], ["O", "4e", 0.0043, 0.6609, 0.1068], ["O", "4e", 0.0605, 0.6023, 0.8117], ["O", "4e", 0.1209, 0.1057, 0.0886], ["O", "4e", 0.1492, 0.7044, 0.6352], ["O", "4e", 0.1863, 0.7041, 0.3505], ["O", "4e", 0.2292, 0.5603, 0.6164], ["O", "4e", 0.3057, 0.2309, 0.1137], ["O", "4e", 0.3129, 0.5264, 0.1654], ["O", "4e", 0.312, 0.1393, 0.9019], ["O", "4e", 0.3595, 0.6782, 0.1471], ["O", "4e", 0.3809, 0.0877, 0.3786], ["O", "4e", 0.4033, 0.6343, 0.8238], ["O", "4e", 0.4814, 0.0946, 0.1389]], "relaxed_in": "r²SCAN", "starting_structure": "a calculated one from the Materials Project"}, "values": {"filled_shells": {"Pd 4d": {"electrons_per_atom": 8.5, "centre_eV": -1.17, "lower_mark_eV": -5.4, "upper_mark_eV": 0.0}, "S 3p": {"electrons_per_atom": 1.2, "centre_eV": -6.85, "lower_mark_eV": -10.1, "upper_mark_eV": -3.7}, "O 2p": {"electrons_per_atom": 4.6, "centre_eV": -4.0, "lower_mark_eV": -7.6, "upper_mark_eV": -1.8}}, "shares_within_0.3_eV_of_the_valence_band_top_percent": {"Pd 4d": 70, "O 2p": 22, "the rest": 8}, "shares_within_0.3_eV_of_the_conduction_band_bottom_percent": {"Pd 4d": 56, "O 2p": 32, "S 3p": 2, "the rest": 10}, "shares_of_the_highest_filled_state_percent": {"Pd 4d": 70, "O 2p": 22, "the rest": 8}, "shares_of_the_lowest_empty_state_percent": {"Pd 4d": 56, "O 2p": 32, "S 3p": 2, "the rest": 10}}, "ground_state": {"method": "r²SCAN", "program": "our DFT code", "energy_above_hull_meV_per_atom": 0, "magnetic_order": "none"}, "notes_on_the_results": {"notes": ["What a shell has below the lowest energy that is counted, as in the 2s bands of N, O and F, is left out, so its count can be short. That limit may run through a band here, so the marks and centres of S 3p may depend on it."]}, "run_times": {"this_property": ["Our DFT code, r²SCAN single point with density of states (74 atoms, 36 k-points, 192-point k-mesh for the density of states): 5.6 min on 16 vCPUs (AMD EPYC)."]}}